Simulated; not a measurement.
{"formula": "GaCl2", "space_group": "Pnna", "property": "electronic permittivity and Born charges", "method": {"name": "HSE06 perturbation theory, with the ions held, on the structure from r²SCAN+rVV10", "program": "dft", "known_error": "In our tests of HSE06 on 19 crystals without moments, the electronic permittivity was typically 2% from the measured one, and at worst 35% too low."}, "notes": ["Those differ slightly, which adds to the error of any difference between the runs, and can by itself fail a check.", "The indices and the reflectance, at normal incidence, hold well below the gap and above the vibrations, and the polarisability is by Clausius and Mossotti's relation. A single permittivity is a mean over directions, and the single index and the reflectance follow from the mean electronic permittivity. The principal indices are listed lowest first, and the birefringence is their spread.", "Tensors have x along a and y in the plane of a and b, and a Born tensor is that of the atom at its site's listed position, with a row for each direction of the field. An element's sites are numbered in the structure's order.", "The structure's stability wasn't tested in HSE06.", "The remaining notes are on the crystal's structure and ground state.", "A real form can lie above another if it is made at high pressure or temperature. DFT can also misrank two forms, as r²SCAN puts rutile above anatase, and hcp Co above bcc.", "The gap of a halide in r²SCAN+rVV10 is typically 25 to 35% too narrow, by our tests."], "caution": "Some of these results are doubtful; see the notes after them.", "structure": {"cell": {"a": 7.139, "b": 9.377, "c": 9.414}, "sites": [["Ga", "4c", 0.25, 0, 0.1818], ["Ga", "4d", 0.6697, 0.25, 0.25], ["Cl", "8e", 0.0066, 0.046, 0.3155], ["Cl", "8e", 0.1643, 0.6814, 0.4489]], "relaxed_in": "r²SCAN+rVV10", "starting_structure": "a measured one from the Crystallography Open Database"}, "values": {"electronic_permittivity": 3.32, "refractive_index": 1.82, "principal_refractive_indices": [1.792, 1.811, 1.866], "birefringence": 0.074, "reflectance_below_the_gap": 0.085, "electronic_polarisability_Å3_per_formula_unit": 8.21, "electronic_permittivity_tensor": [[3.48, 0, 0], [0, 3.28, 0], [0, 0, 3.21]], "born_charges_e": [{"site": "Ga1", "mean": 2.62, "tensor": [[3.0, 0.21, 0], [0.26, 2.58, 0], [0, 0, 2.29]]}, {"site": "Ga2", "mean": 2.0, "tensor": [[2.24, 0, 0], [0, 1.96, 0.22], [0, 0.34, 1.8]]}, {"site": "Cl1", "mean": -1.17, "tensor": [[-1.63, 0.16, 0.43], [0.16, -1.14, -0.18], [0.4, -0.15, -0.73]]}, {"site": "Cl2", "mean": -1.14, "tensor": [[-0.99, 0.27, -0.26], [0.27, -1.13, -0.41], [-0.22, -0.39, -1.31]]}]}, "ground_state": {"method": "r²SCAN+rVV10", "program": "dft", "energy_above_hull_meV_per_atom": 30, "magnetic_order": "none"}, "notes_on_the_results": {"notes": ["The field's k-mesh was a little too coarse. So HSE06's response is corrected by two thirds of the change that r²SCAN shows from that mesh to a converged one, since HSE06's electronic permittivity changed by about that share in our tests. Uncorrected, the mean electronic permittivity is 3.27.", "The remaining notes are on the crystal's structure and ground state.", "Its volume ends 6% smaller than in the measured structure from which it began, which is beyond the usual error.", "The crystal lies 30 meV per atom above another structure of this formula, one built by analogy with a form of GaBrCl, in space group C2/m."]}, "run_times": {"this_property": ["HSE06 single point (24 atoms, 4 k-points): 15 s on 16 vCPUs (AMD EPYC).", "HSE06 DFPT permittivity and Born charges with their ground state (24 atoms, 4 k-points): 19 min on 16 vCPUs (AMD EPYC).", "r²SCAN DFPT permittivity and Born charges with their ground state (24 atoms, 4 k-points): 70 s on 16 vCPUs (AMD EPYC).", "r²SCAN DFPT permittivity and Born charges with their ground state (24 atoms, 16 k-points, further k-points of its own for the field's response): 28 s on 16 vCPUs (AMD EPYC).", "Together these used 5.5 vCPU-hours."]}}